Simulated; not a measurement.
{"formula": "DyNi4Si", "space_group": "Cmmm", "property": "orbital make-up of the electronic states", "method": {"name": "r²SCAN, with Löwdin's projections of the states", "program": "our DFT code", "known_error": "In our tests on 61 crystals, our DFT code and VASP agreed within 0.05 eV on a centre and 1 point on a share nine times in ten, but another choice of orbitals often changes a share by 10 to 60% of itself, and typically moves a centre by 0.1 eV, or by 0.3 for an early metal's d and 0.7 for a metal's p."}, "notes": ["Our DFT code projects the states on free atoms' orbitals, made orthogonal by Löwdin's method, and our own script averages over energy, so counts and shares are approximate.", "A shell's centre is the mean energy of the middle 80% of its filled states, over all its element's atoms, and its marks are the means around their 10% and 90% points. Its count includes its share of the bonds, so a formally empty shell has one too.", "Energies are from the Fermi level, and states are counted down to −12 eV, or −17 for Dy 5d and Si 3p. A shell may have gaps between its marks, so its centre is a mean and needn't be a level. Weight in a distant band can pull a mark far out, and the centre too.", "Densities of states are of both spins, and are converged to about 5%, except beside narrow peaks and in dips. Those at the Fermi level are averaged over about 0.1 eV, so beside a steep edge they take in its tail.", "The rest of the states lies in shells that aren't named, such as most elements' outer s, or in no orbital, as between the atoms. Most metals' empty p shells aren't projected on, so their neighbours' counts and shares take in part of that weight.", "The d shell of Dy is wide enough to take in part of the neighbours' states, so its weight in the filled states and at the Fermi level can be too high.", "The remaining notes are on the crystal's structure and ground state.", "Dy is calculated as trivalent, with its 4f electrons held in the core, so their moment and levels are left out. Its PAW file is pslibrary's, regenerated with an added f projector that was set by agreement with VASP."], "structure": {"cell": {"a": 5.01, "b": 8.085, "c": 3.915}, "sites": [["Dy", "2a", 0, 0, 0], ["Ni", "4f", 0.25, 0.25, 0.5], ["Ni", "4i", 0, 0.3411, 0], ["Si", "2c", 0.5, 0, 0.5]], "relaxed_in": "r²SCAN", "starting_structure": "a calculated one from the Materials Project"}, "values": {"filled_shells": {"Dy 5d": {"electrons_per_atom": 2.3, "centre_eV": -2.98, "lower_mark_eV": -6.5, "upper_mark_eV": -0.7}, "Ni 3d": {"electrons_per_atom": 8.9, "centre_eV": -2.07, "lower_mark_eV": -3.7, "upper_mark_eV": -0.8}, "Si 3p": {"electrons_per_atom": 3.1, "centre_eV": -4.42, "lower_mark_eV": -6.4, "upper_mark_eV": -1.4}}, "states_at_the_fermi_level_per_eV_per_atom": 0.58, "mean_states_per_eV_per_atom_in_ranges_from_the_fermi_level": {"−1.5 to 0 eV": 1.59, "−0.3 to 0 eV": 0.59, "0 to 0.3 eV": 0.54, "0 to 1.5 eV": 0.54}, "shares_at_the_fermi_level_percent": {"Ni 3d": 61, "Dy 5d": 12, "Si 3p": 10, "the rest": 16}, "states_at_the_fermi_level_per_eV_per_atom_of_its_element": {"Dy 5d": 0.43, "Ni 3d": 0.54, "Si 3p": 0.36}}, "ground_state": {"method": "r²SCAN", "program": "our DFT code", "energy_above_hull_meV_per_atom": 0, "magnetic_order_without_4f_moments": "none"}, "notes_on_the_results": {"notes": ["Within 1.5 eV of the Fermi level the density of states, per eV and atom and averaged over about 0.1 eV, is highest (2.86) at −1.10 eV. It stays above half of that from −1.68 to −0.68 eV, which reaches beyond those 1.5 eV. Within 1.5 eV of the Fermi level it is lowest (0.35) at the upper end of that range."]}, "run_times": {"this_property": ["Our DFT code, r²SCAN single point with density of states (6 atoms, 576 k-points, 4,352-point k-mesh for the density of states): 15 s on 16 vCPUs (AMD EPYC)."]}}